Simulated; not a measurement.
{"material": "amorphous Y₀.₇Si₀.₃O₁.₄₁N₀.₁₆ on SiGe₃", "family": "amorphous insulators on silicon, germanium and other cubic channels", "design": {"channel": "SiGe3", "host": "Y", "guest": "Si", "share": 0.3, "nitrogen": 0.1}, "what": "band alignment of amorphous Y₀.₇Si₀.₃O₁.₄₁N₀.₁₆ and SiGe₃(001), as the mean of 10 stacks", "method": "A stack is periodic, with two abrupt interfaces on SiGe₃(001), and has no native oxide, interlayer, hydrogen or fixed charge. The insulator has just enough extra anions to take the electrons of the faces' cut bonds. The channel is an unstrained, ordered cell of eight atoms, and not a random alloy. The insulator was melted and quenched between the faces by the learned potential PET-MAD, with every mass set to 25 u, under restraints that keep the channel whole, its back bonds free of anions, the anions apart and the film unpolarised. Then r²SCAN relaxed it for up to about eight steps at one k-point, with the channel's inner planes held, and lined up the two sides by the potentials at their atoms. The insulator's edges are medians over 6 cells of the glass alone, which PET-MAD quenched and r²SCAN relaxed. They are from PBE0 with 1/ε∞ of exact exchange, in one snapshot of PET-MAD's zero-point and 300 K vibrations. The channel's edges are HSE06's at r²SCAN's lattice, with the valence edge raised as spin–orbit coupling raises r²SCAN's. The code is our DFT code, but for the channel's lattice and spin–orbit shift and the glass's ε∞, which are VASP's. The optical permittivity is from r²SCAN in VASP.", "check_against_measurements": {"summary": "This method failed its check, against internal photoemission from one group on 12 channels and photoemission from seven groups on silicon. Between channels, a change in the insulator's conduction edge over the channel's valence edge was 0.68 eV off (root mean square), where 0.5 was allowed and predicting no change gives 0.70. A change of insulator was 0.69 eV off for electrons, against 0.64, and 0.87 for holes, against 0.92. Without silica, both were about twice as far off as predicting no change. Against internal photoemission, the conduction edges of insulators other than silica lay 0.5 eV too low on silicon, on average, and 0.5 eV too high on germanium. Barriers for holes were 0.7 eV too high on average, and Al₂O₃'s and HfO₂'s on silicon 0.9 to 2.3 eV too high. Nine of the alloy channels weren't compared, SiGe among them. The channel's gap, which the barrier for electrons subtracts, is unchecked, as are the density, the permittivity and the bonds.", "properties": {}}, "caveats": ["The potential feels no long-range field, and it sets where the ions near the interface end up, and so the interface's dipole. Melting eight pairs again in r²SCAN moved their mean barriers by up to 0.7 eV, and the standard errors leave that out.", "A stack has a gap if r²SCAN gives it over 0.3 eV at its one k-point. The others are averaged in, and the mean is unsound if they are the majority.", "By our own rule, a cell is partly crystallised if its cations' strongest Bragg peak is over half a perfect crystal's. Glassy ones have 0.15 to 0.4 of it, and some lie between.", "The hybrid's gaps of these glasses can miss those of real films by about 2 eV either way. Silica's is 9.9 eV against a measured 8.9 (Afanas'ev and Stesmans, 2000)."], "percent_of_stacks_with_a_gap": 90.0, "channel_gap_ev": 0.817, "values": {"electron_barrier_ev": 2.541, "hole_barrier_ev": 2.35, "insulator_gap_ev": 5.708, "density_g_cm3": 4.34, "optical_permittivity": 3.483}, "standard_errors_of_sampling": {"electron_barrier_ev": 0.131, "hole_barrier_ev": 0.155, "insulator_gap_ev": 0.088, "density_g_cm3": 0.04, "optical_permittivity": 0.033}, "standard_deviation_between_stacks_ev": 0.389, "with_the_glass_edges_from": {"r2scan": {"electron_barrier_ev": 1.912, "hole_barrier_ev": 1.233}, "hse06": {"electron_barrier_ev": 2.175, "hole_barrier_ev": 1.871}, "dielectric_dependent_pbe0_at_rest": {"electron_barrier_ev": 2.626, "hole_barrier_ev": 2.473}}, "partly_crystallised_but_counted_with_the_rest": {"stacks": "0 of 10", "cells_of_the_glass": "0 of 6"}, "definitions": "The barrier for holes is the channel's valence edge less the insulator's, and that for electrons is the insulator's conduction edge less the channel's. By our own rule, the glass's valence edge passes over one filled level for every 20 anions, which in oxides usually puts it 0.2 to 0.7 eV under the highest, and with nitrogen can put it further. Its conduction edge passes over up to as many empty levels that are spread over fewer than ten atoms.", "run_times": ["r²SCAN and HSE06 on the channel's crystal in our DFT code (8 atoms): 227 s on 16 vCPUs (AMD EPYC).", "melt, quench and vibrations of the glass with PET-MAD, 6 runs (103 atoms): 1,673 to 2,345 s each on 4 vCPUs (AMD EPYC).", "r²SCAN relaxation of the glass in our DFT code, 6 runs (103 atoms): 147 to 451 s each on 16 vCPUs (AMD EPYC, Intel Xeon).", "levels of the glass in our DFT code, once with HSE06 and twice with dielectric-dependent PBE0, 6 runs (103 atoms): 207 to 325 s each on 16 vCPUs (AMD EPYC, Intel Xeon).", "melt and quench of the insulator on the channel with PET-MAD, 10 runs (232 atoms): 556 to 2,090 s each on 16 vCPUs (AMD EPYC, Intel Xeon).", "r²SCAN relaxation of the stack in our DFT code, 10 runs (232 atoms): 200 to 731 s each on 16 vCPUs (AMD EPYC, Intel Xeon)."]}